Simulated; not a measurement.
{"formula": "Zn4Te3Se", "space_group": "P-43m", "property": "point defect", "of": {"defect": "interstitial H"}, "method": {"name": "DD-RSH-CAM supercell at one k-point, with the atoms held where r²SCAN+rVV10 left them after a search in PBEsol, and corrected for its size", "program": "VASP 6.6.1, with our DFT code for the band gap and the permittivities, and pydefect 0.10.1 for the correction", "known_error": "Hydrogen's levels were 0.13 eV from measured ones on average in eight semiconductors."}, "notes": ["Charges from +1 to −1 were calculated, in a supercell of 48 atoms whose images lie 10.3 Å apart. There, at one mean-value k-point, away from Γ, VASP relaxed eleven defect structures with PBEsol, and then, with r²SCAN+rVV10, the best at each charge that the defect held. A relaxation stops, often at its first step in the second functional, once it is predicted to gain under 4 meV more in the first or 8 meV in the second, and that gain is counted. One that runs out of steps may have up to 50 meV left. The size correction (after Kumagai and Oba) uses a static permittivity of 10.2.", "VASP then ran DD-RSH-CAM on four of the defect's structures and on the perfect cell, with the atoms held. Those are the states that were stable in r²SCAN or might become so, and the hybrid hasn't tested any other charge. The valence-band top is the perfect cell's highest level, moved by r²SCAN's step from its k-point to the true top, and the gap of 2.5 eV is DD-RSH-CAM's by our DFT code. These values leave out spin–orbit coupling, which narrows the ground state's gap by 0.24 eV. DD-RSH-CAM's share of exact exchange falls from 100% at short range to 13% at long range, which is the inverse of the crystal's electronic permittivity, and is half way between at 0.4 Å.", "Only its likeliest places were calculated, so a lower one may have been missed. Only the nearest neighbours are listed, so longer bonds may be left out.", "The remaining notes are on the crystal's structure and ground state.", "The gap in r²SCAN+rVV10 is typically 20 to 30% too narrow, by our tests.", "With spin–orbit coupling a gap in r²SCAN+rVV10 is usually too narrow, so it needn't be nearer the real one than the gap without."], "structure": {"cell": {"a": 5.974}, "sites": [["Zn", "4e", 0.2406, 0.2406, 0.2406], ["Te", "3c", 0, 0.5, 0.5], ["Se", "1a", 0, 0, 0]], "relaxed_in": "r²SCAN+rVV10", "starting_structure": "an ordered model of a disordered alloy, made by putting other elements into a structure from the Materials Project or the Crystallography Open Database and relaxing it with the learned potential PET-OMat"}, "values": {"host_band_gap_eV": 2.53, "stable_charges": [1, -1], "transition_levels": [{"charges": "+1/-1", "above_valence_band_eV": 1.45, "below_conduction_band_eV": 1.08}]}, "ground_state": {"method": "r²SCAN+rVV10", "program": "our DFT code", "energy_above_hull_meV_per_atom": 18, "magnetic_order": "none"}, "notes_on_the_results": {"notes": ["As the Fermi level rises through the gap, the defect's charge goes from +1 to −1. (+1/−1) lies 1.45 eV above the valence-band top and 1.08 eV below the conduction-band bottom. It takes more than one electron at once (negative U), and there the charge 0 lies 0.57 eV higher.", "Counting from the valence-band top, the study from r²SCAN+rVV10's energies, in HSE06's gap of 2.1 eV, has (+1/−1) at 1.16 eV. That puts (+1/−1) 0.93 eV below HSE06's conduction-band bottom.", "At a charge of +1, it has 1 Se at 1.49 Å, and one Zn atom has moved 0.9 Å away from it. At a charge of −1, it has 2 Zn at 1.67 to 1.78 Å, and one Zn atom has moved 0.8 Å towards it."]}, "run_times": {"this_property": ["Our DFT code, r²SCAN DFPT permittivity and Born charges with their ground state (8 atoms, 5×5×5 k-mesh, 5×5×5 k-mesh for the density and further k-points of its own for the field's response): 55 s on 4 vCPUs (AMD EPYC).", "Our DFT code, RPA@r²SCAN dielectric matrix at one q-point with its ground state (8 atoms, 4 k-points, 890 empty bands, 150 eV screening cutoff): 13 s on 16 vCPUs (AMD EPYC).", "Our DFT code, DD-RSH-CAM single point (8 atoms, 54 k-points): 23 s on 16 vCPUs (AMD EPYC).", "Our DFT code, DD-RSH-CAM's screened stand-in single point with band energies (8 atoms, 54 k-points, bands at 1 k-point): 30 s on 16 vCPUs (AMD EPYC).", "Our DFT code, r²SCAN single point, 2 runs (8 atoms): 5 s (54 k-points) and 8 s (256 k-points) on 4 vCPUs (AMD EPYC 9R45).", "Our DFT code, r²SCAN single point with band energies, 3 runs (8 atoms): from 6 s (5×5×5 k-mesh, bands at 4 k-points) to 14 s (54 k-points, bands at 19 k-points) on 4 vCPUs, summing to 33 s.", "Our DFT code, HSE06 single point with band energies (8 atoms, 54 k-points, bands at 1 k-point): 15 s on 16 vCPUs (AMD EPYC).", "Our DFT code, r²SCAN DFPT Γ-point phonons, permittivity and Born charges with their ground state (8 atoms, 5×5×5 k-mesh, 5×5×5 k-mesh for the density and further k-points of its own for the field's response): 30 s on 16 vCPUs (AMD EPYC).", "pydefect, finite-size charge corrections, 17 runs: 2 to 3 s each on 4 vCPUs (Intel Xeon), summing to 35 s.", "Its runs, timed or not, include those on the perfect crystal, and the semilocal search for the defect's structures."]}}